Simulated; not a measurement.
{"formula": "Ni2SiAs", "space_group": "Pbca", "property": "orbital make-up of the electronic states", "method": {"name": "r²SCAN, with Löwdin's projections of the states", "program": "our DFT code", "known_error": "In our tests on 61 crystals, our DFT code and VASP agreed within 0.05 eV on a centre and 1 point on a share nine times in ten, but another choice of orbitals often changes a share by 10 to 60% of itself, and typically moves a centre by 0.1 eV, or by 0.3 for an early metal's d and 0.7 for a metal's p."}, "notes": ["Our DFT code projects the states on free atoms' orbitals, made orthogonal by Löwdin's method, and our own script averages over energy, so counts and shares are approximate.", "A shell's centre is the mean energy of the middle 80% of its filled states, over all its element's atoms, and its marks are the means around their 10% and 90% points. Its count includes its share of the bonds, so a formally empty shell has one too.", "Energies are from the Fermi level, and states are counted down to −12 eV, or −17 for Si 3p, As 4s and As 4p. A shell may have gaps between its marks, so its centre is a mean and needn't be a level. Weight in a distant band can pull a mark far out, and the centre too.", "Densities of states are of both spins, and are converged to about 5%, except beside narrow peaks and in dips. Those at the Fermi level are averaged over about 0.1 eV, so beside a steep edge they take in its tail.", "The rest of the states lies in shells that aren't named, such as most elements' outer s, or in no orbital, as between the atoms. Most metals' empty p shells aren't projected on, so their neighbours' counts and shares take in part of that weight."], "values": {"filled_shells": {"Ni 3d": {"electrons_per_atom": 8.8, "centre_eV": -2.62, "lower_mark_eV": -4.4, "upper_mark_eV": -1.2}, "Si 3p": {"electrons_per_atom": 2.9, "centre_eV": -4.52, "lower_mark_eV": null, "upper_mark_eV": -1.4}, "As 4s": {"electrons_per_atom": 1.7, "centre_eV": -11.55, "lower_mark_eV": -13.5, "upper_mark_eV": -5.2}, "As 4p": {"electrons_per_atom": 3.6, "centre_eV": -4.29, "lower_mark_eV": -7.5, "upper_mark_eV": -1.2}}, "states_at_the_fermi_level_per_eV_per_atom": 0.36, "mean_states_per_eV_per_atom_in_ranges_from_the_fermi_level": {"−1.5 to 0 eV": 0.57, "−0.3 to 0 eV": 0.35, "0 to 0.3 eV": 0.3, "0 to 1.5 eV": 0.35}, "shares_at_the_fermi_level_percent": {"Ni 3d": 54, "As 4p": 20, "Si 3p": 16, "As 4s": 4, "the rest": 7}, "states_at_the_fermi_level_per_eV_per_atom_of_its_element": {"Ni 3d": 0.38, "Si 3p": 0.22, "As 4s": 0.05, "As 4p": 0.28}}, "structure": {"cell": {"a": 5.063, "b": 13.874, "c": 5.991}, "sites": [["Ni", "8c", 0.0101, 0.0573, 0.1974], ["Ni", "8c", 0.017, 0.6676, 0.6966], ["Si", "8c", 0.1812, 0.0581, 0.5705], ["As", "8c", 0.1837, 0.6819, 0.067]], "relaxed_in": "r²SCAN", "starting_structure": "a calculated one from the Materials Project"}, "ground_state": {"method": "r²SCAN", "program": "our DFT code", "energy_above_hull_meV_per_atom": 46, "magnetic_order": "none"}, "notes_on_the_results": {"notes": ["Part of Si 3p lies far down, among the s bands, which pull its lower mark down to −9.0 eV, so that isn't given as a value.", "Within 1.5 eV of the Fermi level the density of states, per eV and atom and averaged over about 0.1 eV, is highest (0.95) at the lower end of that range. Within 1.5 eV of the Fermi level it is lowest (0.24) at +0.30 eV."]}, "run_times": {"this_property": ["Our DFT code, r²SCAN single point with density of states (32 atoms, 126 k-points, 715-point k-mesh for the density of states): 2.2 min on 16 vCPUs (AMD EPYC)."]}}